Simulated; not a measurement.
{"formula": "Tl3TaS4", "space_group": "I-43m", "property": "barrier to an ion's migration", "of": {"ion": "Tl", "charge": 1, "mechanism": "vacancy", "path": "the easiest"}, "method": {"name": "HSE06 in a supercell, on paths from nudged elastic bands in the learned potential PET-MAD", "program": "The DFT code, with UPET 0.3.1 and ASE 3.30 for the paths", "known_error": "In our tests on 21 barriers of charged defects in insulators, nearly all of them vacancies, HSE06 missed the measured one by 0.16 eV on average and was too low in 17, where r²SCAN missed by 0.13 eV."}, "notes": ["The barrier is the least energy, above the lowest form of one isolated vacancy, at which the hops that were found join into an endless path. The energy to make the vacancy, its binding to other defects, and zero-point motion are left out.", "The supercell has 64 atoms and repeats every 13.3 Å, with the crystal's lattice held. The vacancy is made by removing Tl⁺, against a uniform background charge, so no polaron goes with it. The lattice is r²SCAN+rVV10's, and HSE06's own could give another barrier. Nothing is added to HSE06 for the dispersion forces that the ground state's method has. The potential has no notion of charge, so its own energies may be those of another charge.", "The potential's own figures and the size corrections come from structures that the learned potential PET-MAD relaxed and DFT didn't. The potential was trained on r²SCAN, and has no notion of charge.", "Each energy has its own size correction, for the strain between the defect and its periodic copies, which the potential finds in a cell of 256 atoms.", "HSE06 samples the supercell's whole zone with one special k-point.", "The search follows a limited number of forms and hops, and can miss a lower path.", "Fixed settings of the search for hops, unless a run says otherwise: BFGS relaxes the defect's forms to 0.015 eV/Å or for 150 steps, whichever comes first. Each hop is first relaxed halfway along, in up to 5 of the roomiest ways past the atoms in between. Only hops that may bear on a barrier, and a few more, get a band, by one of those ways. Another way gets one only if its middle lies below that band's top, so a lower way can be missed. A band starts with 5 to 9 images between its ends, and has springs of 1 eV/Å² and the improved tangent. FIRE moves it to 0.3 eV/Å or for 25 steps, and then, with its top image climbing and looser limits for the others, to 0.04 eV/Å or for 80 steps. A band that passes a resting place is split there. A top image that hasn't settled is then moved on its own, by BFGS. A hop is given up if its ends relax to other places, if over 0.12 eV/Å is left on its top image, or if an atom jumps over 2.2 Å between images. In a larger cell BFGS relaxes each form and saddle to 0.01 eV/Å or for 110 steps, with a saddle kept from moving along its unstable mode, or along its band if none is found. It counts as lost there if its fastest atom's distance to one of its 4 nearest neighbours changes by over 0.3 Å. Any band still running 120 minutes into the search is stopped, and so is any relaxation at 180 minutes.", "Fixed settings of the denser bands in PET-MAD: up to 12 hops that still have no saddle, and may decide the easiest path or the barrier that was asked for, get such bands from two starts, and keep the lower. Those have 7 to 35 images between their ends, whatever number the run has set, and springs of 5 eV/Å². FIRE moves them whole for up to 250 steps, and only then do their top images climb, by BFGS. They are given up 220 minutes into the search, and in this potential the search's other two limits on time are 180 minutes longer than usual.", "Fixed settings of DFT's correction of a hop: it takes up to 10 quasi-Newton steps, which start from the potential's force constants and move no atom over 0.2 Å. They end once the next is predicted to change the energy by under 0.02 eV, or 0.06 after the last that is allowed, and that change is added. A saddle whose first forces reach 0.15 eV/Å (rms) is also tested by a step off it, if any step is left. HSE06 takes its own such steps after the semilocal functional's, from that one's geometry and force constants wherever it has settled the cell.", "The values leave out spin–orbit coupling.", "The remaining notes are on the crystal's structure and ground state.", "The gap in r²SCAN+rVV10 is typically 20 to 30% too narrow, by our tests.", "With spin–orbit coupling a gap in r²SCAN+rVV10 is usually too narrow, so it needn't be nearer the real one than the gap without."], "caution": "Some of these results are doubtful; see the notes after them.", "values": {"barrier_eV": 0.14, "path_crosses_the_crystal": "in all three directions", "hops_calculated_in_DFT": [{"between": "two Tl sites", "length_Å": 3.83, "direction": "along ⟨100⟩", "saddle_above_the_lowest_form_eV": 0.14}], "neighbours_of_the_moving_ion": {"at_the_limiting_saddle": "4 S at 3.10 Å, 4 more S at 4.11 to 4.16 Å and 4 Ta at 4.24 Å", "nearest_other_atom_there": "Tl at 4.05 Å", "nearest_S_there_had_they_not_moved": "2.90 Å", "nearest_S_when_it_is_on_its_lattice_site": "4 at 3.12 Å"}, "size_correction_in_the_barrier_eV": -0.01, "by_the_learned_potential_alone": {"barrier_eV": 0.13, "energies_along_the_limiting_hop_without_size_correction_eV": [0.0, 0.04, 0.1, 0.14, 0.1, 0.04, 0.0], "limiting_hop_bows_by_Å": 0.0}}, "structure": {"cell": {"a": 7.652}, "sites": [["Tl", "6b", 0, 0.5, 0.5], ["Ta", "2a", 0, 0, 0], ["S", "8c", 0.1718, 0.1718, 0.1718]], "relaxed_in": "r²SCAN+rVV10", "starting_structure": "a measured one from the Crystallography Open Database"}, "ground_state": {"method": "r²SCAN+rVV10", "program": "dft", "energy_above_hull_meV_per_atom": 0, "magnetic_order": "none"}, "notes_on_the_results": {"notes": ["For comparison, r²SCAN+rVV10 by the DFT code puts the limiting saddle 0.15 eV above the same form of the vacancy, with the same correction for the cell's size, where HSE06 has 0.14. r²SCAN+rVV10's forces were already small for the vacancy and the saddle, which it left as the potential had relaxed them.", "On the vacancy as the potential had relaxed it, HSE06 found forces of 0.13 eV/Å (rms), and took 1 step, which moved atoms by up to 0.04 Å. On the saddle as the potential had relaxed it, HSE06 found forces of 0.13 eV/Å (rms), and took 1 step, which moved atoms by up to 0.04 Å.", "Of 2 candidate hops, the potential has a finished band for 1. Those with no finished band include one of 5.41 Å along ⟨110⟩, whose roughly relaxed middle lies at 1.18 eV.", "To the potential this lattice is squeezed, with a mean pressure of 0.9 GPa, which can shift its own values.", "In the supercell the potential has 0.14 eV for the saddle that limits its own easiest path, and on the same structures, with no atom moved, a second potential, PET-OMat, has 0.10 eV."]}, "run_times": {"this_property": ["HSE06 single point, 5 runs: from 9 s (8 atoms, 3×3×3 k-mesh) to 81 s (63 atoms, 1 k-point, charged cell) on 16 vCPUs (AMD EPYC), summing to 5.1 min.", "The learned potential PET-MAD, relaxations and nudged elastic bands for a vacancy's hops, then single points of the smaller cell in PET-OMat (63 atoms, at least 1 path, minima and saddles relaxed again with 255 atoms): 1.9 min on 16 vCPUs (AMD EPYC).", "The learned potential PET-MAD, finite-difference Hessian to precondition DFT's steps, 2 runs (63 atoms): 70 s each on 4 vCPUs (AMD EPYC).", "r²SCAN+rVV10 single point, 2 runs (63 atoms, 1 k-point, charged cell): 31 s each on 4 vCPUs (AMD EPYC).", "Together these used 2.1 vCPU-hours."]}}